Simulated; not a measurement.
{"formula": "CsAgO", "space_group": "I4/mmm", "property": "point defect", "of": {"defect": "Cs vacancy"}, "method": {"name": "HSE06 supercell at one k-point, with the atoms held where r²SCAN+rVV10 left them after a search in PBEsol, and corrected for its size", "program": "VASP 6.6.1, with our DFT code for the band gap and the permittivities, and pydefect 0.10.1 for the correction", "known_error": "This sort of defect wasn't checked systematically, but donors' levels deeper than 0.1 eV were 0.3 eV from measured ones on average, and anion vacancies' 0.5 eV; it binds localised holes less deeply than our study in r²SCAN, by up to 2 eV in the widest gaps."}, "notes": ["Charges from +1 to −1 were calculated, in a supercell of 48 atoms whose images lie 11.8 Å apart. There, at one mean-value k-point, away from Γ, VASP relaxed eight defect structures with PBEsol, and then, with r²SCAN+rVV10, the best at each charge that the defect held. A relaxation stops, often at its first step in the second functional, once it is predicted to gain under 4 meV more in the first or 8 meV in the second, and that gain is counted. One that runs out of steps may have up to 50 meV left. The size correction (after Kumagai and Oba) uses a static permittivity of 6.4 to 7.0 by axis.", "The remaining notes are on the crystal's structure and ground state.", "A measured crystal that otherwise matches it is reported with a distortion to a lower symmetry, which the calculated one lacks.", "r²SCAN+rVV10 puts Cu's and Ag's filled d levels too high, so such a compound's gap is typically 0.8 to 1.5 eV too narrow, and can close."], "caution": "Some of these results are doubtful; see the notes after them.", "structure": {"cell": {"a": 10.131, "c": 6.129}, "sites": [["Cs", "8i", 0.3036, 0, 0], ["Ag", "8h", 0.3572, 0.3572, 0], ["O", "8j", 0.2144, 0.5, 0]], "relaxed_in": "r²SCAN+rVV10", "starting_structure": "a measured one from the Crystallography Open Database"}, "values": {"host_band_gap_eV": 2.75, "stable_charges": [0, -1], "further_charges_may_be_stable": true, "transition_levels": [{"charges": "0/-1", "above_valence_band_eV": null, "below_conduction_band_eV": null}]}, "ground_state": {"method": "r²SCAN+rVV10", "program": "our DFT code", "energy_above_hull_meV_per_atom": 0, "magnetic_order": "none"}, "notes_on_the_results": {"notes": ["VASP then ran HSE06 on two of the defect's structures and on the perfect cell, with the atoms held. Those are the states that were stable in r²SCAN or might become so, and the hybrid hasn't tested any other charge. The valence-band top is the perfect cell's highest level, moved by r²SCAN's step from its k-point to the true top, and the gap of 2.7 eV is HSE06's by our DFT code.", "As the Fermi level rises through the gap, the defect's charge goes from 0 to −1. (0/−1) isn't settled: at a charge of 0, the study in r²SCAN, with self-interaction taken out, traps its hole, and the hybrid binds it less than that study does, and by under 0.6 eV if at all, on a structure from that study. It isn't known whether the defect can turn positive.", "Counting from the valence-band top, the study from r²SCAN+rVV10's energies, in the same gap, has (0/−1) at 0.63 eV. That study's energy at a charge of 0 isn't plain r²SCAN's, whose self-interaction tends to spread a carrier. The trapped hole's energy is taken from its orbital, as calculated in the same structure without that carrier.", "At a charge of −1, its 4 nearest O (at first 2.95 to 3.07 Å away) move about 0.2 Å outwards.", "With self-interaction taken out, the study in r²SCAN traps a hole 0.63 eV from the valence-band top, at a charge of 0. Methods can differ by half an eV or more on such a carrier, even on one structure.", "These further numbers aren't settled. A state at a charge of 0 isn't counted, since a carrier is bound less than in r²SCAN with its self-interaction taken out. If it is counted, then by HSE06's own states, at 0 and −1, (0/−1) lies 0.30 eV above the valence-band top.", "No starting structure put a second hole into the first one's distortion, so a state with two may lie lower than any here, which would deepen its level or add one.", "HSE06 often makes so wide a gap too narrow, by a few tenths of an eV or, in the widest, by over 2 eV, so levels may lie further from one edge or both than is given, and one just inside the true gap may be missed.", "The remaining notes are on the crystal's structure and ground state.", "The crystal's relaxation began in space group I4/m with 12 atoms in the primitive cell, and ended within 0.03 Å of the higher symmetry of space group I4/mmm.", "Learned potentials relaxed some other structures of this formula and put them higher, and DFT didn't calculate them, so one may still be lower."]}, "run_times": {"this_property": ["Our DFT code, r²SCAN single point, 2 runs (12 atoms): 8 s (32 k-points) and 17 s (160 k-points) on 4 vCPUs (AMD EPYC).", "Our DFT code, r²SCAN single point with band energies, 2 runs (12 atoms, 32 k-points): 7 s (bands at 3 k-points) and 16 s (bands at 34 k-points) on 4 vCPUs (AMD EPYC).", "Our DFT code, HSE06 single point (12 atoms, 45 k-points): 41 s on 16 vCPUs (AMD EPYC).", "Our DFT code, r²SCAN single point with band energies (12 atoms, 81 k-points, bands at 4 k-points): 13 s on 4 vCPUs (AMD EPYC).", "Our DFT code, r²SCAN DFPT Γ-point phonons, permittivity and Born charges with their ground state (12 atoms, 45 k-points, further k-points of its own for the field's response): 34 s on 16 vCPUs (AMD EPYC).", "pydefect, finite-size charge corrections, 16 runs: 2 s each on 4 vCPUs, summing to 32 s.", "Its runs, timed or not, include those on the perfect crystal, and the semilocal search for the defect's structures."]}}